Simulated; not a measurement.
{"formula": "Cu2ZnSiS4", "space_group": "Pc", "property": "point defect", "of": {"defect": "Cu on Zn's site"}, "method": {"name": "r²SCAN supercell at one k-point, searched from several starting structures in PBEsol, corrected for its size, and set against HSE06's band edges", "program": "VASP 6.6.1, with our DFT code for the band edges and the permittivity, and pydefect 0.10.1 for the correction", "known_error": "This sort of defect wasn't checked systematically, but donors' levels deeper than 0.1 eV were 0.4 eV from measured ones on average, and anion vacancies' 0.6 eV; formation energies were 0.5 eV off for Schottky and Frenkel pairs, nearly all in halides, and a like calculation of neutral oxygen vacancies was 0.8 eV off."}, "notes": ["Charges from +3 to −3 were calculated, in a supercell of 64 atoms whose images lie 11.5 Å apart. There, at one mean-value k-point, away from Γ, VASP relaxed 20 defect structures with PBEsol, and then, with r²SCAN, the best at each charge that the defect held. A relaxation stops, often at its first step in the second functional, once it is predicted to gain under 4 meV more in the first or 8 meV in the second, and that gain is counted. One that runs out of steps may have up to 50 meV left. The size correction (after Kumagai and Oba) uses a static permittivity of 8.5 to 9.0 by axis.", "The remaining notes are on the crystal's structure and ground state.", "r²SCAN puts Cu's and Ag's filled d levels too high, so such a compound's gap is typically 0.6 to 1.1 eV too narrow, and can close."], "caution": "Some of these results are doubtful; see the notes after them.", "values": {"host_band_gap_eV": 3.05, "stable_charges": [0, -1], "further_charges_may_be_stable": true, "transition_levels": [{"charges": "0/-1", "above_valence_band_eV": null, "below_conduction_band_eV": null}], "formation_energy_with_fermi_level_at_valence_band_top_eV": {"0": null, "-1": 1.07, "-3": 7.35}, "formation_energy_with_fermi_level_in_mid_gap_eV": -0.46, "growth_for_these_energies": {"favours_the_defect": "most", "chemical_potentials_from_elements_at_0_K_eV": {"Cu": 0.0, "Zn": -1.15}, "in_equilibrium_with": ["solid Cu₃SiS₄ from Alexandria"]}, "opposite_growth": {"chemical_potentials_from_elements_at_0_K_eV": {"Cu": -0.07, "Zn": -0.9}, "in_equilibrium_with": ["solid Cu₄Si from our own calculations", "solid SiS₂ from the Materials Project", "solid ZnS from the Materials Project"], "adds_to_formation_energy_eV": 0.31}, "unpaired_electrons": {"0": 1, "-1": 0}}, "structure": {"cell": {"a": 6.112, "b": 6.368, "c": 9.575, "beta": 129.64}, "sites": [["Cu", "2a", 0, 0.1542, 0], ["Cu", "2a", 0.2458, 0.329, 0.7508], ["Zn", "2a", 0.747, 0.3254, 0.2467], ["Si", "2a", 0.5033, 0.1732, 0.499], ["S", "2a", 0.1566, 0.175, 0.5034], ["S", "2a", 0.3762, 0.3297, 0.2586], ["S", "2a", 0.6209, 0.1424, 0.9947], ["S", "2a", 0.8625, 0.3263, 0.7397]], "relaxed_in": "r²SCAN", "starting_structure": "a calculated one from the Materials Project"}, "ground_state": {"method": "r²SCAN", "program": "our DFT code", "energy_above_hull_meV_per_atom": 0, "magnetic_order": "none"}, "notes_on_the_results": {"notes": ["Aligned by the mean electrostatic potential, HSE06's valence-band top lies 0.75 eV below r²SCAN's, and its conduction-band bottom 0.15 eV above r²SCAN's, whose gap is 2.15 eV with the supercell's settings. Unless it is said below, a deep level stays put while those edges move, so its depth changes by that edge's shift.", "At a charge of 0 the hole has a wide orbital made of the band's own states, so that hole's energy is counted from the valence-band top, and moves with it from r²SCAN to HSE06. It isn't clear whether one of its orbitals shifts with a band edge from r²SCAN to HSE06, which leaves its acceptor level (between 0.26 and 1.01 eV above the valence-band top) unsettled.", "At a charge of −1, it has 4 S at 2.28 Å, where Zn had 4 S at 2.33 Å. At a charge of 0, with one unpaired electron, it has 4 S at 2.28 Å, where Zn had 4 S at 2.33 Å.", "At a charge of −3 it or the atoms near it can rearrange, but the best such structure that was found misses being stable by 0.17 eV where it comes nearest: it has 4 S at 2.29 Å, where Zn had 4 S at 2.33 Å.", "At a charge of 0 the defect can capture an electron from the conduction-band bottom, which frees 2.79 eV. Its luminescence isn't settled, since its level (0/−1) turns on whether one of its orbitals moves with a band edge, which is in doubt, so these numbers are only for information. The atoms then move, by 0.5 amu^½ Å in mass-weighted distance, and give 0.07 eV to phonons, so the emission peaks at 2.72 eV. Of that relaxation, 0.05 eV is the correction for the cell's size, mostly for the ions' polarisation beyond it. The motion and its forces are only those within the cell. They relax too little within the cell for the phonons' energy to be told from noise, but by a classical estimate the band is 0.14 eV wide at half its height at 300 K. As it came, that energy is 48 meV, for a Huang–Rhys factor of 1.5, which is only for information. The two states' parabolas cross 26.4 eV up, which is the classical barrier to capture without light. Any error in HSE06's gap passes into these energies.", "Where Cu has a partly filled d or f shell, its levels are less sure, since r²SCAN misplaces such a shell. Not every starting structure settled in the search for a distortion that traps a hole at a charge of −3, so a lower state at a charge of −2 may have been missed.", "These numbers aren't settled, and are only for information. With the Fermi level at the valence-band top, the formation energy came out at 0.81 eV at a charge of 0. Counted from the valence-band top, the runs put the level (0/−1) at 0.26 eV.", "With the Fermi level at the valence-band top, the formation energy is 0.95 eV at a charge of +1. By these runs that charge is never stable, and in a larger cell the defect may not keep it.", "With the Fermi level less than 1.98 eV below the conduction-band bottom its energy is below zero, so it would form until it had pushed the Fermi level back.", "Only the nearest neighbours are listed, so longer bonds may be left out. HSE06 often makes so wide a gap too narrow, by a few tenths of an eV or, in the widest, by over 2 eV, so levels may lie further from one edge or both than is given, and one just inside the true gap may be missed. The edges' error also passes into the formation energies of charged states, and of those with a shallow or localised carrier."]}, "run_times": {"this_property": ["Our DFT code, r²SCAN single point (16 atoms, 36 k-points): 18 s on 4 vCPUs (Intel Xeon Platinum 8488C).", "Our DFT code, HSE06 single point with band energies (16 atoms, 36 k-points, bands at 3 k-points): 1.7 min on 16 vCPUs (AMD EPYC).", "Our DFT code, r²SCAN single point with band energies (16 atoms, 64 k-points, bands at 4 k-points): 24 s on 4 vCPUs (AMD EPYC).", "Our DFT code, r²SCAN DFPT Γ-point phonons, permittivity and Born charges with their ground state (16 atoms, 54 k-points, further k-points of its own for the field's response): 7.7 min on 4 vCPUs (Intel Xeon Platinum 8259CL).", "pydefect, finite-size charge corrections, 26 runs: 1 to 2 s each on 4 vCPUs, summing to 51 s.", "Its runs, timed or not, include those on the perfect crystal, and any on an element, but not those behind its hull of competing phases."]}}